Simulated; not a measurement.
{"material": "monolayer PdS₂ on Ag(100)", "family": "contacts to monolayer semiconductors", "design": {"channel": "PdS2", "contact": "Ag", "face": "(100)"}, "system": "monolayer PdS₂ on Ag(100)", "channel": "PdS₂", "contact": "Ag", "contact_structure": "fcc", "contact_face": "(100)", "method": "One unstrained sheet on a slab of the contact, relaxed in r²SCAN+rVV10 by our DFT code, with 0.1 eV of Gaussian smearing, from a structure that the learned potential PET-MAD had chosen and relaxed. The free sheet's HSE06 band edges, with spin–orbit shifts from r²SCAN in VASP, are placed by the electrostatic potential at the sheet's innermost atoms. The values are the cells' weighted mean.", "check_against_measurements": {"summary": "Against published spectra of 18 monolayers on clean conductors (such as those of Bruix et al.), hole barriers were 0.20 eV off (root mean square, and 0.64 at worst), and the change from one channel to another 0.13 eV off, while three monolayer transistors' electron barriers (Xing et al. and Liu et al.) were 0.16 to 0.63 eV under the calculated ones. The change from one contact to another is much less sure: in those spectra it was 0.23 eV off, no better than predicting no change (0.20), and in devices, mostly of thicker flakes that were calculated as one sheet, it was 0.34 eV off against 0.42, a gain that rests on one laboratory's series, with only 5 of 14 large calculated changes measured at half their size or more. One more measured contact gave no result, as its relaxation didn't settle. A later comparison, with one spectrum each of MoSSe, WSSe, PtTe₂, phosphorene, arsenene and PbI₂ (such as that of Sakano et al.), was worse: their hole barriers were 0.38 eV off (0.73 for phosphorene), and a change of channel 0.41 eV, against 0.73 for predicting none. Beyond those, only the dichalcogenides of Mo and W, PtSe₂, InSe and GaSe were compared. The other properties, the metallic compounds and most of the other contacts weren't.", "properties": {"electron barrier": {"bar": "missed, with an error of 0.23 eV in a change of contact in spectra, against 0.20 for predicting no change, though it met the bar in devices and, over all the spectra, for a change of channel", "least_change_taken_as_resolved": "0.45 eV"}, "hole barrier": {"bar": "missed, with an error of 0.23 eV in a change of contact in spectra, against 0.20 for predicting no change, though it met the bar in devices and, over all the spectra, for a change of channel", "least_change_taken_as_resolved": "0.45 eV"}}, "failed": {"a barrier's change between two contacts, against spectra": "an error in a change of 0.23 eV, against a bar of 0.40 and 0.20 for predicting no change, though it beat that against devices"}}, "limits": "This is an ideal, clean and static contact to an undoped sheet, unlike a metal that is evaporated straight onto one. The free sheet's edges are moved rigidly, which leaves out the contact's screening of the gap and the mixing of their states. Barriers read from transistors can be far lower. Only pure Fe, Co and Ni have spin, and no charge density wave is looked for, though a contact's free top layer can relax into one. The sheet can shift one thin slab's work function by up to about 0.3 eV.", "caution": "Some of these results are doubtful; see the notes after them.", "definitions": "The electron barrier is the sheet's conduction edge less the Fermi level, and the hole barrier the Fermi level less its valence edge. The spacing is between the two facing planes of atoms. The work of separation parts the two without letting either relax.", "free_sheet": {"structure": "pentagonal", "lattice_A": [5.407, 5.526], "ionisation_energy_eV": 6.224, "electron_affinity_eV": 3.987}, "values": {"electron_barrier_eV": 0.46, "hole_barrier_eV": 1.777, "work_function_of_slab_underside_eV": 4.318, "vacuum_level_change_on_adding_sheet_eV": 0.15, "rigid_work_of_separation_J_per_m2": 0.81, "spacing_between_outer_planes_A": 2.39}, "cells": [{"contact_thickness": "5 planes", "contact_strains": [0.0104, -0.0114], "area_A2": 149.4, "weight": 0.5, "values": {"electron_barrier_eV": 0.469, "hole_barrier_eV": 1.768, "work_function_of_slab_underside_eV": 4.306, "vacuum_level_change_on_adding_sheet_eV": 0.167, "rigid_work_of_separation_J_per_m2": 0.828, "spacing_between_outer_planes_A": 2.379}, "largest_force_eV_per_A": 0.014, "structure_from_learned_potential": {"cell_A": [[-10.814, 5.526, 0.0], [-5.407, -11.052, 0.0], [0.0, 0.0, 25.993]], "symbols": ["S", "S", "Pd", "Pd", "S", "S", "S", "S", "Pd", "Pd", "S", "S", "S", "S", "Pd", "Pd", "S", "S", "S", "S", "Pd", "Pd", "S", "S", "S", "S", "Pd", "Pd", "S", "S", "Ag", "Ag", "Ag", "Ag", "Ag", "Ag", "Ag", "Ag", "Ag", "Ag", "Ag", "Ag", "Ag", "Ag", "Ag", "Ag", "Ag", "Ag", "Ag", "Ag", "Ag", "Ag", "Ag", "Ag", "Ag", "Ag", "Ag", "Ag", "Ag", "Ag", "Ag", "Ag", "Ag", "Ag", "Ag", "Ag", "Ag", "Ag", "Ag", "Ag", "Ag", "Ag", "Ag", "Ag", "Ag", "Ag", "Ag", "Ag", "Ag", "Ag", "Ag", "Ag", "Ag", "Ag", "Ag", "Ag", "Ag", "Ag", "Ag", "Ag", "Ag", "Ag", "Ag", "Ag", "Ag", "Ag", "Ag", "Ag", "Ag", "Ag", "Ag", "Ag", "Ag", "Ag", "Ag", "Ag", "Ag", "Ag", "Ag", "Ag", "Ag", "Ag", "Ag", "Ag", "Ag", "Ag", "Ag", "Ag", "Ag", "Ag"], "positions_A": [[-26.578, -10.847, 18.861], [-25.045, -8.099, 18.82], [-24.468, -10.24, 18.097], [-21.767, -7.479, 18.171], [-23.919, -6.884, 17.541], [-22.286, -9.655, 17.547], [-26.619, -5.343, 18.844], [-25.028, -2.598, 18.92], [-24.499, -4.724, 18.162], [-21.74, -1.93, 18.227], [-23.903, -1.331, 17.688], [-22.331, -4.091, 17.66], [-21.241, -10.866, 18.907], [-19.667, -8.091, 18.93], [-19.11, -10.219, 18.236], [-16.334, -7.466, 18.288], [-18.488, -6.858, 17.713], [-16.961, -9.585, 17.654], [-21.22, -5.346, 18.91], [-19.614, -2.556, 18.915], [-19.084, -4.706, 18.257], [-16.345, -1.974, 18.21], [-18.49, -1.38, 17.576], [-16.912, -4.155, 17.662], [-15.784, -5.334, 18.993], [-14.223, -2.566, 18.944], [-13.672, -4.708, 18.272], [-10.968, -1.935, 18.144], [-13.148, -1.326, 17.619], [-11.545, -4.1, 17.636], [-9.942, 2.8, 15.277], [-7.22, 3.671, 15.195], [-11.639, -0.964, 15.22], [-9.009, 0.079, 15.252], [-6.272, 0.906, 15.179], [-3.558, 1.81, 15.278], [-13.553, -4.594, 15.228], [-10.786, -3.726, 15.204], [-8.14, -2.746, 15.234], [-5.391, -1.841, 15.228], [-2.727, -0.938, 15.208], [-0.004, -0.0, 15.269], [-9.923, -6.504, 15.283], [-7.249, -5.472, 15.184], [-4.494, -4.612, 15.276], [-1.833, -3.728, 15.197], [-6.282, -8.231, 15.207], [-3.609, -7.363, 15.27], [-11.715, 3.684, 13.202], [-9.012, 4.605, 13.202], [-2.704, -5.526, 13.202], [-10.814, 0.921, 13.202], [-8.11, 1.842, 13.202], [-10.814, -8.289, 13.202], [-15.32, -3.684, 13.202], [-12.616, -2.763, 13.202], [-9.913, -1.842, 13.202], [-7.209, -0.921, 13.202], [-4.506, 0.0, 13.202], [-1.802, 0.921, 13.202], [-11.715, -5.526, 13.202], [-9.012, -4.605, 13.202], [-6.308, -3.684, 13.202], [-3.605, -2.763, 13.202], [-8.11, -7.368, 13.202], [-5.407, -6.447, 13.202], [-2.704, -0.921, 11.117], [-5.407, -11.052, 11.117], [-4.506, -4.605, 11.117], [-1.802, -3.684, 11.117], [-9.913, 2.763, 11.117], [-7.209, 3.684, 11.117], [-6.308, -8.289, 11.117], [-14.419, -1.842, 11.117], [-11.715, -0.921, 11.117], [-9.012, 0.0, 11.117], [-6.308, 0.921, 11.117], [-3.605, 1.842, 11.117], [-13.518, -4.605, 11.117], [-10.814, -3.684, 11.117], [-8.11, -2.763, 11.117], [-5.407, -1.842, 11.117], [-9.913, -6.447, 11.117], [-7.209, -5.526, 11.117], [-4.506, 0.0, 9.031], [-1.802, 0.921, 9.031], [-6.308, -3.684, 9.031], [-3.605, -2.763, 9.031], [-11.715, 3.684, 9.031], [-9.012, 4.605, 9.031], [-8.11, -7.368, 9.031], [-5.407, -6.447, 9.031], [-13.518, 0.0, 9.031], [-10.814, 0.921, 9.031], [-8.11, 1.842, 9.031], [-5.407, 2.763, 9.031], [-15.32, -3.684, 9.031], [-12.616, -2.763, 9.031], [-9.913, -1.842, 9.031], [-7.209, -0.921, 9.031], [-11.715, -5.526, 9.031], [-9.012, -4.605, 9.031], [-6.308, 0.921, 7.0], [-3.605, 1.842, 7.0], [-8.11, -2.763, 7.0], [-5.407, -1.842, 7.0], [-2.704, -0.921, 7.0], [-5.407, -11.052, 7.0], [-9.913, -6.447, 7.0], [-7.209, -5.526, 7.0], [-4.506, -4.605, 7.0], [-12.616, 1.842, 7.0], [-9.913, 2.763, 7.0], [-7.209, 3.684, 7.0], [-6.308, -8.289, 7.0], [-14.419, -1.842, 7.0], [-11.715, -0.921, 7.0], [-9.012, 0.0, 7.0], [-13.518, -4.605, 7.0], [-10.814, -3.684, 7.0]]}, "structure_after_dft": {"cell_A": [[-10.814, 5.526, 0.0], [-5.407, -11.052, 0.0], [0.0, 0.0, 25.993]], "symbols": ["S", "S", "Pd", "Pd", "S", "S", "S", "S", "Pd", "Pd", "S", "S", "S", "S", "Pd", "Pd", "S", "S", "S", "S", "Pd", "Pd", "S", "S", "S", "S", "Pd", "Pd", "S", "S", "Ag", "Ag", "Ag", "Ag", "Ag", "Ag", "Ag", "Ag", "Ag", "Ag", "Ag", "Ag", "Ag", "Ag", "Ag", "Ag", "Ag", "Ag", "Ag", "Ag", "Ag", "Ag", "Ag", "Ag", "Ag", "Ag", "Ag", "Ag", "Ag", "Ag", "Ag", "Ag", "Ag", "Ag", "Ag", "Ag", "Ag", "Ag", "Ag", "Ag", "Ag", "Ag", "Ag", "Ag", "Ag", "Ag", "Ag", "Ag", "Ag", "Ag", "Ag", "Ag", "Ag", "Ag", "Ag", "Ag", "Ag", "Ag", "Ag", "Ag", "Ag", "Ag", "Ag", "Ag", "Ag", "Ag", "Ag", "Ag", "Ag", "Ag", "Ag", "Ag", "Ag", "Ag", "Ag", "Ag", "Ag", "Ag", "Ag", "Ag", "Ag", "Ag", "Ag", "Ag", "Ag", "Ag", "Ag", "Ag", "Ag", "Ag"], "positions_A": [[-26.558, -10.825, 18.871], [-25.016, -8.083, 18.796], [-24.455, -10.215, 18.04], [-21.745, -7.458, 18.14], [-23.915, -6.883, 17.477], [-22.232, -9.654, 17.501], [-26.603, -5.331, 18.815], [-25.004, -2.588, 18.912], [-24.479, -4.696, 18.095], [-21.721, -1.908, 18.186], [-23.903, -1.331, 17.639], [-22.282, -4.091, 17.624], [-21.218, -10.852, 18.901], [-19.637, -8.082, 18.944], [-19.083, -10.201, 18.186], [-16.315, -7.441, 18.231], [-18.5, -6.85, 17.683], [-16.918, -9.577, 17.581], [-21.216, -5.329, 18.932], [-19.599, -2.544, 18.928], [-19.075, -4.687, 18.23], [-16.323, -1.951, 18.156], [-18.498, -1.38, 17.541], [-16.882, -4.153, 17.632], [-15.775, -5.32, 19.002], [-14.203, -2.548, 18.93], [-13.659, -4.687, 18.225], [-10.943, -1.917, 18.077], [-13.15, -1.323, 17.564], [-11.502, -4.103, 17.594], [-9.951, 2.802, 15.248], [-7.22, 3.667, 15.157], [-11.629, -0.968, 15.191], [-9.011, 0.078, 15.229], [-6.276, 0.903, 15.146], [-3.556, 1.811, 15.253], [-13.554, -4.582, 15.209], [-10.773, -3.726, 15.17], [-8.142, -2.745, 15.201], [-5.392, -1.844, 15.197], [-2.726, -0.938, 15.18], [-0.003, 0.007, 15.246], [-9.928, -6.51, 15.258], [-7.257, -5.474, 15.157], [-4.507, -4.613, 15.247], [-1.842, -3.736, 15.168], [-6.277, -8.223, 15.181], [-3.603, -7.353, 15.243], [-11.715, 3.684, 13.181], [-9.012, 4.605, 13.181], [-2.704, -5.526, 13.181], [-10.814, 0.921, 13.181], [-8.11, 1.842, 13.181], [-10.814, -8.289, 13.181], [-15.32, -3.684, 13.181], [-12.616, -2.763, 13.181], [-9.913, -1.842, 13.181], [-7.209, -0.921, 13.181], [-4.506, 0.0, 13.181], [-1.802, 0.921, 13.181], [-11.715, -5.526, 13.181], [-9.012, -4.605, 13.181], [-6.308, -3.684, 13.181], [-3.605, -2.763, 13.181], [-8.11, -7.368, 13.181], [-5.407, -6.447, 13.181], [-2.704, -0.921, 11.122], [-5.407, -11.052, 11.122], [-4.506, -4.605, 11.122], [-1.802, -3.684, 11.122], [-9.913, 2.763, 11.122], [-7.209, 3.684, 11.122], [-6.308, -8.289, 11.122], [-14.419, -1.842, 11.122], [-11.715, -0.921, 11.122], [-9.012, 0.0, 11.122], [-6.308, 0.921, 11.122], [-3.605, 1.842, 11.122], [-13.518, -4.605, 11.122], [-10.814, -3.684, 11.122], [-8.11, -2.763, 11.122], [-5.407, -1.842, 11.122], [-9.913, -6.447, 11.122], [-7.209, -5.526, 11.122], [-4.506, 0.0, 9.069], [-1.802, 0.921, 9.069], [-6.308, -3.684, 9.069], [-3.605, -2.763, 9.069], [-11.715, 3.684, 9.069], [-9.012, 4.605, 9.069], [-8.11, -7.368, 9.069], [-5.407, -6.447, 9.069], [-13.518, 0.0, 9.069], [-10.814, 0.921, 9.069], [-8.11, 1.842, 9.069], [-5.407, 2.763, 9.069], [-15.32, -3.684, 9.069], [-12.616, -2.763, 9.069], [-9.913, -1.842, 9.069], [-7.209, -0.921, 9.069], [-11.715, -5.526, 9.069], [-9.012, -4.605, 9.069], [-6.308, 0.921, 7.059], [-3.605, 1.842, 7.059], [-8.11, -2.763, 7.059], [-5.407, -1.842, 7.059], [-2.704, -0.921, 7.059], [-5.407, -11.052, 7.059], [-9.913, -6.447, 7.059], [-7.209, -5.526, 7.059], [-4.506, -4.605, 7.059], [-12.616, 1.842, 7.059], [-9.913, 2.763, 7.059], [-7.209, 3.684, 7.059], [-6.308, -8.289, 7.059], [-14.419, -1.842, 7.059], [-11.715, -0.921, 7.059], [-9.012, 0.0, 7.059], [-13.518, -4.605, 7.059], [-10.814, -3.684, 7.059]]}}, {"contact_thickness": "6 planes", "contact_strains": [0.0104, -0.0114], "area_A2": 149.4, "weight": 0.5, "values": {"electron_barrier_eV": 0.45, "hole_barrier_eV": 1.787, "work_function_of_slab_underside_eV": 4.33, "vacuum_level_change_on_adding_sheet_eV": 0.133, "rigid_work_of_separation_J_per_m2": 0.792, "spacing_between_outer_planes_A": 2.402}, "largest_force_eV_per_A": 0.016, "structure_from_learned_potential": {"cell_A": [[-10.814, 5.526, 0.0], [-5.407, -11.052, 0.0], [0.0, 0.0, 28.075]], "symbols": ["S", "S", "Pd", "Pd", "S", "S", "S", "S", "Pd", "Pd", "S", "S", "S", "S", "Pd", "Pd", "S", "S", "S", "S", "Pd", "Pd", "S", "S", "S", "S", "Pd", "Pd", "S", "S", "Ag", "Ag", "Ag", "Ag", "Ag", "Ag", "Ag", "Ag", "Ag", "Ag", "Ag", "Ag", "Ag", "Ag", "Ag", "Ag", "Ag", "Ag", "Ag", "Ag", "Ag", "Ag", "Ag", "Ag", "Ag", "Ag", "Ag", "Ag", "Ag", "Ag", "Ag", "Ag", "Ag", "Ag", "Ag", "Ag", "Ag", "Ag", "Ag", "Ag", "Ag", "Ag", "Ag", "Ag", "Ag", "Ag", "Ag", "Ag", "Ag", "Ag", "Ag", "Ag", "Ag", "Ag", "Ag", "Ag", "Ag", "Ag", "Ag", "Ag", "Ag", "Ag", "Ag", "Ag", "Ag", "Ag", "Ag", "Ag", "Ag", "Ag", "Ag", "Ag", "Ag", "Ag", "Ag", "Ag", "Ag", "Ag", "Ag", "Ag", "Ag", "Ag", "Ag", "Ag", "Ag", "Ag", "Ag", "Ag", "Ag", "Ag", "Ag", "Ag", "Ag", "Ag", "Ag", "Ag", "Ag", "Ag", "Ag", "Ag", "Ag", "Ag", "Ag", "Ag", "Ag", "Ag", "Ag", "Ag"], "positions_A": [[-21.172, -9.027, 20.946], [-19.637, -6.278, 20.905], [-19.062, -8.42, 20.185], [-16.362, -5.658, 20.252], [-18.514, -5.063, 19.625], [-16.881, -7.835, 19.633], [-21.212, -3.523, 20.932], [-19.622, -0.779, 21.006], [-19.094, -2.903, 20.249], [-16.335, -0.11, 20.312], [-18.498, 0.49, 19.772], [-16.927, -2.269, 19.743], [-15.835, -9.045, 20.994], [-14.264, -6.271, 21.014], [-13.704, -8.399, 20.326], [-10.929, -5.646, 20.375], [-13.082, -5.04, 19.799], [-11.556, -7.767, 19.743], [-15.814, -3.526, 20.988], [-14.209, -0.736, 20.997], [-13.677, -2.886, 20.337], [-10.939, -0.153, 20.296], [-13.084, 0.441, 19.663], [-11.506, -2.333, 19.744], [-10.379, -3.512, 21.075], [-8.818, -0.746, 21.03], [-8.266, -2.888, 20.356], [-5.561, -0.115, 20.234], [-7.74, 0.494, 19.709], [-6.14, -2.28, 19.722], [-9.896, 2.751, 17.36], [-7.237, 3.64, 17.281], [-11.691, -0.857, 17.291], [-9.012, -0.003, 17.349], [-6.232, 0.88, 17.302], [-3.601, 1.926, 17.333], [-13.543, -4.626, 17.291], [-10.827, -3.673, 17.349], [-8.149, -2.76, 17.31], [-5.383, -1.883, 17.287], [-2.738, -0.9, 17.312], [0.013, -0.004, 17.307], [-9.944, -6.399, 17.362], [-7.217, -5.543, 17.276], [-4.516, -4.664, 17.363], [-1.843, -3.627, 17.268], [-6.271, -8.307, 17.258], [-3.556, -7.405, 17.362], [-11.715, 3.684, 15.283], [-9.012, 4.605, 15.283], [-2.704, -5.526, 15.283], [-10.814, 0.921, 15.283], [-8.11, 1.842, 15.283], [-10.814, -8.289, 15.283], [-15.32, -3.684, 15.283], [-12.616, -2.763, 15.283], [-9.913, -1.842, 15.283], [-7.209, -0.921, 15.283], [-4.506, 0.0, 15.283], [-1.802, 0.921, 15.283], [-11.715, -5.526, 15.283], [-9.012, -4.605, 15.283], [-6.308, -3.684, 15.283], [-3.605, -2.763, 15.283], [-8.11, -7.368, 15.283], [-5.407, -6.447, 15.283], [-2.704, -0.921, 13.198], [-5.407, -11.052, 13.198], [-4.506, -4.605, 13.198], [-1.802, -3.684, 13.198], [-9.913, 2.763, 13.198], [-7.209, 3.684, 13.198], [-6.308, -8.289, 13.198], [-14.419, -1.842, 13.198], [-11.715, -0.921, 13.198], [-9.012, 0.0, 13.198], [-6.308, 0.921, 13.198], [-3.605, 1.842, 13.198], [-13.518, -4.605, 13.198], [-10.814, -3.684, 13.198], [-8.11, -2.763, 13.198], [-5.407, -1.842, 13.198], [-9.913, -6.447, 13.198], [-7.209, -5.526, 13.198], [-4.506, 0.0, 11.118], [-1.802, 0.921, 11.118], [-6.308, -3.684, 11.118], [-3.605, -2.763, 11.118], [-11.715, 3.684, 11.118], [-9.012, 4.605, 11.118], [-8.11, -7.368, 11.118], [-5.407, -6.447, 11.118], [-13.518, 0.0, 11.118], [-10.814, 0.921, 11.118], [-8.11, 1.842, 11.118], [-5.407, 2.763, 11.118], [-15.32, -3.684, 11.118], [-12.616, -2.763, 11.118], [-9.913, -1.842, 11.118], [-7.209, -0.921, 11.118], [-11.715, -5.526, 11.118], [-9.012, -4.605, 11.118], [-6.308, 0.921, 9.031], [-3.605, 1.842, 9.031], [-8.11, -2.763, 9.031], [-5.407, -1.842, 9.031], [-2.704, -0.921, 9.031], [-5.407, -11.052, 9.031], [-9.913, -6.447, 9.031], [-7.209, -5.526, 9.031], [-4.506, -4.605, 9.031], [-12.616, 1.842, 9.031], [-9.913, 2.763, 9.031], [-7.209, 3.684, 9.031], [-6.308, -8.289, 9.031], [-14.419, -1.842, 9.031], [-11.715, -0.921, 9.031], [-9.012, 0.0, 9.031], [-13.518, -4.605, 9.031], [-10.814, -3.684, 9.031], [-8.11, 1.842, 7.0], [-10.814, -8.289, 7.0], [-9.913, -1.842, 7.0], [-7.209, -0.921, 7.0], [-4.506, 0.0, 7.0], [-1.802, 0.921, 7.0], [-11.715, -5.526, 7.0], [-9.012, -4.605, 7.0], [-6.308, -3.684, 7.0], [-3.605, -2.763, 7.0], [-11.715, 3.684, 7.0], [-9.012, 4.605, 7.0], [-8.11, -7.368, 7.0], [-5.407, -6.447, 7.0], [-2.704, -5.526, 7.0], [-10.814, 0.921, 7.0], [-4.506, -9.21, 7.0], [-12.616, -2.763, 7.0]]}, "structure_after_dft": {"cell_A": [[-10.814, 5.526, 0.0], [-5.407, -11.052, 0.0], [0.0, 0.0, 28.075]], "symbols": ["S", "S", "Pd", "Pd", "S", "S", "S", "S", "Pd", "Pd", "S", "S", "S", "S", "Pd", "Pd", "S", "S", "S", "S", "Pd", "Pd", "S", "S", "S", "S", "Pd", "Pd", "S", "S", "Ag", "Ag", "Ag", "Ag", "Ag", "Ag", "Ag", "Ag", "Ag", "Ag", "Ag", "Ag", "Ag", "Ag", "Ag", "Ag", "Ag", "Ag", "Ag", "Ag", "Ag", "Ag", "Ag", "Ag", "Ag", "Ag", "Ag", "Ag", "Ag", "Ag", "Ag", "Ag", "Ag", "Ag", "Ag", "Ag", "Ag", "Ag", "Ag", "Ag", "Ag", "Ag", "Ag", "Ag", "Ag", "Ag", "Ag", "Ag", "Ag", "Ag", "Ag", "Ag", "Ag", "Ag", "Ag", "Ag", "Ag", "Ag", "Ag", "Ag", "Ag", "Ag", "Ag", "Ag", "Ag", "Ag", "Ag", "Ag", "Ag", "Ag", "Ag", "Ag", "Ag", "Ag", "Ag", "Ag", "Ag", "Ag", "Ag", "Ag", "Ag", "Ag", "Ag", "Ag", "Ag", "Ag", "Ag", "Ag", "Ag", "Ag", "Ag", "Ag", "Ag", "Ag", "Ag", "Ag", "Ag", "Ag", "Ag", "Ag", "Ag", "Ag", "Ag", "Ag", "Ag", "Ag", "Ag", "Ag"], "positions_A": [[-21.154, -9.005, 20.956], [-19.615, -6.266, 20.884], [-19.049, -8.399, 20.132], [-16.338, -5.634, 20.224], [-18.509, -5.062, 19.564], [-16.835, -7.83, 19.597], [-21.195, -3.512, 20.906], [-19.601, -0.764, 20.998], [-19.074, -2.876, 20.189], [-16.318, -0.087, 20.268], [-18.499, 0.488, 19.713], [-16.885, -2.267, 19.706], [-15.805, -9.031, 20.993], [-14.232, -6.259, 21.021], [-13.674, -8.38, 20.271], [-10.911, -5.623, 20.317], [-13.09, -5.03, 19.75], [-11.514, -7.76, 19.668], [-15.801, -3.509, 21.005], [-14.196, -0.724, 20.995], [-13.664, -2.866, 20.299], [-10.919, -0.126, 20.246], [-13.088, 0.446, 19.613], [-11.474, -2.328, 19.71], [-10.367, -3.502, 21.082], [-8.801, -0.731, 21.014], [-8.251, -2.869, 20.304], [-5.538, -0.097, 20.167], [-7.744, 0.497, 19.647], [-6.097, -2.28, 19.674], [-9.917, 2.75, 17.303], [-7.249, 3.634, 17.228], [-11.682, -0.858, 17.241], [-9.001, 0.014, 17.299], [-6.225, 0.877, 17.249], [-3.601, 1.919, 17.287], [-13.539, -4.62, 17.24], [-10.818, -3.675, 17.3], [-8.146, -2.744, 17.267], [-5.37, -1.882, 17.234], [-2.734, -0.899, 17.259], [0.016, -0.006, 17.257], [-9.952, -6.41, 17.299], [-7.224, -5.544, 17.218], [-4.523, -4.664, 17.307], [-1.852, -3.631, 17.218], [-6.274, -8.307, 17.21], [-3.557, -7.395, 17.302], [-11.715, 3.684, 15.242], [-9.012, 4.605, 15.242], [-2.704, -5.526, 15.242], [-10.814, 0.921, 15.242], [-8.11, 1.842, 15.242], [-10.814, -8.289, 15.242], [-15.32, -3.684, 15.242], [-12.616, -2.763, 15.242], [-9.913, -1.842, 15.242], [-7.209, -0.921, 15.242], [-4.506, 0.0, 15.242], [-1.802, 0.921, 15.242], [-11.715, -5.526, 15.242], [-9.012, -4.605, 15.242], [-6.308, -3.684, 15.242], [-3.605, -2.763, 15.242], [-8.11, -7.368, 15.242], [-5.407, -6.447, 15.242], [-2.704, -0.921, 13.19], [-5.407, -11.052, 13.19], [-4.506, -4.605, 13.19], [-1.802, -3.684, 13.19], [-9.913, 2.763, 13.19], [-7.209, 3.684, 13.19], [-6.308, -8.289, 13.19], [-14.419, -1.842, 13.19], [-11.715, -0.921, 13.19], [-9.012, 0.0, 13.19], [-6.308, 0.921, 13.19], [-3.605, 1.842, 13.19], [-13.518, -4.605, 13.19], [-10.814, -3.684, 13.19], [-8.11, -2.763, 13.19], [-5.407, -1.842, 13.19], [-9.913, -6.447, 13.19], [-7.209, -5.526, 13.19], [-4.506, 0.0, 11.14], [-1.802, 0.921, 11.14], [-6.308, -3.684, 11.14], [-3.605, -2.763, 11.14], [-11.715, 3.684, 11.14], [-9.012, 4.605, 11.14], [-8.11, -7.368, 11.14], [-5.407, -6.447, 11.14], [-13.518, 0.0, 11.14], [-10.814, 0.921, 11.14], [-8.11, 1.842, 11.14], [-5.407, 2.763, 11.14], [-15.32, -3.684, 11.14], [-12.616, -2.763, 11.14], [-9.913, -1.842, 11.14], [-7.209, -0.921, 11.14], [-11.715, -5.526, 11.14], [-9.012, -4.605, 11.14], [-6.308, 0.921, 9.092], [-3.605, 1.842, 9.092], [-8.11, -2.763, 9.092], [-5.407, -1.842, 9.092], [-2.704, -0.921, 9.092], [-5.407, -11.052, 9.092], [-9.913, -6.447, 9.092], [-7.209, -5.526, 9.092], [-4.506, -4.605, 9.092], [-12.616, 1.842, 9.092], [-9.913, 2.763, 9.092], [-7.209, 3.684, 9.092], [-6.308, -8.289, 9.092], [-14.419, -1.842, 9.092], [-11.715, -0.921, 9.092], [-9.012, 0.0, 9.092], [-13.518, -4.605, 9.092], [-10.814, -3.684, 9.092], [-8.11, 1.842, 7.083], [-10.814, -8.289, 7.083], [-9.913, -1.842, 7.083], [-7.209, -0.921, 7.083], [-4.506, 0.0, 7.083], [-1.802, 0.921, 7.083], [-11.715, -5.526, 7.083], [-9.012, -4.605, 7.083], [-6.308, -3.684, 7.083], [-3.605, -2.763, 7.083], [-11.715, 3.684, 7.083], [-9.012, 4.605, 7.083], [-8.11, -7.368, 7.083], [-5.407, -6.447, 7.083], [-2.704, -5.526, 7.083], [-10.814, 0.921, 7.083], [-4.506, -9.21, 7.083], [-12.616, -2.763, 7.083]]}}], "notes_on_the_results": {"notes": ["some of the sheet's atoms lie about a bond's length from the contact's, so mixed states may lie in its gap"]}, "run_times": ["starting structure from the learned potential PET-MAD, 2 runs (120 to 138 atoms): 79 to 85 s each on 16 vCPUs (AMD EPYC).", "r²SCAN+rVV10 relaxation in our DFT code, 2 runs (120 to 138 atoms): 657 to 839 s each on 60 vCPUs (AMD EPYC, Intel Xeon).", "r²SCAN+rVV10 single point in our DFT code, 2 runs (120 to 138 atoms): 413 to 580 s each on 60 vCPUs (Intel Xeon).", "r²SCAN+rVV10 single points on the whole and its two parts in our DFT code, 2 runs (120 to 138 atoms): 264 to 311 s each on 60 vCPUs (Intel Xeon)."]}